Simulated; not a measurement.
{"formula": "ScRh2In", "space_group": "P4/mmm", "property": "electric field gradients and quadrupole couplings", "method": {"name": "r²SCAN", "program": "dft", "known_error": "In our tests on 74 crystals, 83 quadrupole couplings of various elements lay typically 10% from the measured ones, and within 25% four times in five, though small ones can be far off."}, "notes": ["The gradients are for atoms at rest. Vzz is the tensor's principal value of largest size. A coupling is the size of eQVzz/h, for the isotope's tabulated quadrupole moment Q (Stone, IAEA, INDC(NDS)-0833, 2021).", "Spin–orbit coupling is left out, which can move the gradients at and beside In. In our tests it moved some heavy elements' by next to nothing, and Bi's in Bi₂Se₃ by over half."], "caution": "Some of these results are doubtful; see the notes after them.", "structure": {"cell": {"a": 4.387, "c": 3.389}, "sites": [["Sc", "1a", 0, 0, 0], ["Rh", "2e", 0, 0.5, 0.5], ["In", "1c", 0.5, 0.5, 0]], "relaxed_in": "r²SCAN", "starting_structure": "a calculated one from the Open Quantum Materials Database"}, "values": {"sites": {"Sc": {"Vzz_1e21_V_per_m2": -0.32, "asymmetry": 0.0, "isotope": "45Sc", "quadrupole_coupling_size_MHz": 1.7, "highest_NQR_line_MHz": 0.364}, "Rh": {"Vzz_1e21_V_per_m2": -5.66, "asymmetry": 0.1}, "In": {"Vzz_1e21_V_per_m2": 3.82, "asymmetry": 0.0, "Vzz_axis": "along c", "isotope": "115In", "quadrupole_coupling_size_MHz": 71.3, "highest_NQR_line_MHz": 11.9}}}, "ground_state": {"method": "r²SCAN", "program": "dft", "energy_above_hull_meV_per_atom": 13, "magnetic_order": "none"}, "notes_on_the_results": {"notes": ["By Löwdin's projections, In's p orbital along the axis of Vzz holds 0.73 electrons, and the two across it 0.84 each on average. These counts move charge from anions to cations, so they compare only between sites with like neighbours, and to about 0.03 electron. In our tests an imbalance of under 0.2 electron followed the gradient poorly.", "At Sc and Rh, a coarser mesh of k-points may change the gradient by up to a quarter, or by 0.04 × 10²¹ V/m² where it is small.", "The remaining notes are on the crystal's structure and ground state.", "The crystal lies 13 meV per atom above another structure of this formula, one from the Materials Project in space group Fm-3m."]}, "run_times": {"this_property": ["r²SCAN single point with electric field gradients (4 atoms, 14,904 k-points): 9 s on 16 vCPUs (AMD EPYC).", "r²SCAN single point with electric field gradients (4 atoms, 5,746 k-points): 14 s on 4 vCPUs (AMD EPYC).", "r²SCAN single point (4 atoms, 3,146 k-points): 18 s on 4 vCPUs (AMD EPYC).", "Together these used 4.5 vCPU-minutes."]}}